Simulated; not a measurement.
{"formula": "TlIrF6", "space_group": "R-3", "property": "refractive index and optical absorption", "method": {"name": "r²SCAN by independent particles, moved to HSE06's gap, without excitons, local fields, phonons or spin–orbit coupling", "program": "dft", "known_error": "We have no test on magnets, and in our tests on 54 other crystals with direct gaps over 1.2 eV, it missed the refractive index measured below the gap by 3% on average."}, "notes": ["Spin–orbit coupling, which is left out, may change the gap and this spectrum.", "The onsets share the error of HSE06's gap. In our one test on a magnet of a 4d or 5d metal HSE06's gap was about 2 eV wider than the measured one, and in 44 magnetic insulators of 3d metals it missed by 0.7 eV on average.", "Coordinates of k are in the reciprocal axes of the conventional cell.", "The remaining notes are on the crystal's structure and ground state.", "The magnetic orders were compared without spin–orbit coupling, which is strong on Ir, and can change which is lowest.", "r²SCAN can choose the wrong magnetic order, or give one to a crystal that really has none."], "caution": "Some of these results are doubtful; see the notes after them.", "structure": {"cell": {"a": 7.556, "c": 7.565}, "sites": [["Tl", "3a", 0, 0, 0], ["Ir", "3b", 0, 0, 0.5], ["F", "18f", 0.0557, 0.2228, 0.6497]], "relaxed_in": "r²SCAN", "starting_structure": "a guess, made by putting other elements into another crystal's structure, and relaxing or resizing it with learned potentials"}, "values": {"refractive_index_at_long_wavelengths": 1.93, "electronic_permittivity": 3.73, "refractive_index_at_589_nm": 1.31, "refractive_index_at_589_nm_by_polarisation": {"across c": 1.32, "along c": 1.3}, "birefringence_at_long_wavelengths": 0.118, "birefringence_at_589_nm": 0.317, "abbe_number": null, "onset_of_direct_absorption_at_1_per_μm_eV": 1.7, "onset_above_band_gap_eV": 0.12, "onset_of_direct_absorption_at_10_per_μm_eV": 1.8, "direct_absorption_at_589_nm_per_μm": 0.068, "efficiency_of_an_ideal_solar_cell_0.5_μm_thick_by_direct_absorption_percent": 14.0}, "ground_state": {"method": "r²SCAN", "program": "dft", "energy_above_hull_meV_per_atom": 0, "magnetic_order": "ferromagnetic", "kind_of_order_is_decided_in_this_method": false}, "notes_on_the_results": {"notes": ["Every transition is moved up by 1.40 eV, which makes the least direct gap 1.70 eV, as in HSE06. The band gap in HSE06 is 1.59 eV, and without phonons nothing is absorbed between the two.", "The transition across r²SCAN's least direct gap, at a point near k = (0.09, 0.67, 0.37), is weak: its Kane energy 2|p|²/m is 0.03 eV, as a mean over polarisations (0.01 across c and 0.08 along c). No transition at that point up to 3.0 eV higher has a mean Kane energy of 1 eV. But absorption is strong just above that gap, so the transition across the least direct gap doesn't describe the edge.", "The polarisations' onsets lie close together: their spread, from where one reaches 1 per μm to where all do, is 0.06 eV.", "Up to 9 eV, the mean ε₂, smoothed by 0.1 eV, has peaks of 3.8 at 1.9 eV, 2.1 at 3.4 eV, 2.9 at 5.2 eV and 1.6 at 6.8 eV.", "Light of 589 nm lies above the direct gap, so the index there is the real part of a complex one, which we haven't tested and which can change fast with the wavelength. The mean index doesn't rise from 656 nm to 486, where it is 2.18 and 1.83, so it has no Abbe number.", "Sunlight (AM1.5G) offers 26.0 mA/cm² above the band gap of 1.59 eV, of which a film 500 nm thick on a mirror, with no reflection at its front, absorbs 12.0 by direct transitions. With only the radiative loss of a perfect absorber with that gap, a film's efficiency would be 14.0%. That is as uncertain as the absorption near the edge.", "The shift exceeds the gap that it corrects, so the strength of the absorption near the edge is uncertain. Where that absorption is strong, the index is uncertain too, even at long wavelengths. In a magnet one shift for all transitions is crude, and those within an ion's own shell, which colour many such crystals, are missing. Its magnetic order, with its orbitals, has less symmetry than the given structure, and so adds to any difference between polarisations. Domains, or warmth, would average that part out. With Tl, spin–orbit coupling could lower the edge by anything from almost nothing to about 1.2 eV, and no value from this spectrum is corrected for that. If p, d or f levels of Tl and Ir form a band edge, spin–orbit coupling mixes them, which can brighten a weak or forbidden transition, though not one that parity forbids.", "The order of its spins splits polarisations that the given structure makes alike, so the spread of the onsets is unsure, and the birefringence may owe something to that order.", "The remaining notes are on the crystal's structure and ground state.", "Learned potentials relaxed some other structures of this formula and put them higher, and DFT didn't calculate them, so one may still be lower.", "The magnetic order is undecided, since the lowest states are too close to rank with confidence.", "A distortion to a lower symmetry strains the crystal by up to 2.0% and shifts atoms by up to 0.05 Å, which is averaged out in the structure that is given.", "Without a U, the gap in r²SCAN of a compound with moments on an open d shell can be several times too narrow."]}, "run_times": {"this_property": ["HSE06 single point with band energies (8 atoms, 60 k-points, bands at 10 k-points, spin-polarised): 33 s on 16 vCPUs (Intel Xeon).", "r²SCAN single point with independent-particle optics (8 atoms, 320 k-points, 69 bands, k·p interpolation between the k-points, spin-polarised): 42 s on 16 vCPUs (Intel Xeon).", "r²SCAN single point with independent-particle optics (8 atoms, 320 k-points, 1 k-point for the optics, 16 empty bands, spin-polarised): 41 s on 16 vCPUs (Intel Xeon).", "Together these used 31 vCPU-minutes."]}}